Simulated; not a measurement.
{"formula": "SrIrSn", "space_group": "C2/m", "property": "Mössbauer parameters", "of": {"nucleus": "119Sn"}, "method": {"name": "r²SCAN", "program": "dft", "known_error": "In our tests its isomer shifts missed 27 measured ones by 0.12 mm/s on average, and its splittings were typically a quarter off, and too large for tin(II)."}, "notes": ["The parameters are for atoms at rest. Velocities are for the γ ray of 23.87 keV. The splitting has the sign of eQVzz, for the excited level's tabulated quadrupole moment Q of −132 mb (Stone, IAEA, INDC(NDS)-0833, 2021).", "The isomer shift is against CaSnO₃ or SnO₂, from the density at the nucleus by a straight line that is fitted to the measured shifts of 27 sites. How well it ranks similar crystals hasn't been tested.", "Spin–orbit coupling is left out, which can move the gradients at and beside Ir and Sn. In our tests it moved some heavy elements' by next to nothing, and Bi's in Bi₂Se₃ by over half."], "structure": {"cell": {"a": 12.333, "b": 4.546, "c": 5.759, "beta": 100.92}, "sites": [["Sr", "4i", 0.1222, 0, 0.3323], ["Ir", "4i", 0.2059, 0, 0.8889], ["Sn", "4i", 0.405, 0, 0.174]], "relaxed_in": "r²SCAN", "starting_structure": "a calculated one from the Alexandria database"}, "values": {"sites": {"Sn": {"isomer_shift_mm_per_s": 1.86, "quadrupole_splitting_mm_per_s": -1.81, "Vzz_1e21_V_per_m2": 20.5, "asymmetry": 0.65, "Vzz_axis": "at 83° to its shortest bond (to Ir)"}}}, "ground_state": {"method": "r²SCAN", "program": "dft", "energy_above_hull_meV_per_atom": 40, "magnetic_order": "none"}, "notes_on_the_results": {"notes": ["By Löwdin's projections, Sn's valence shell holds 1.37 s and 2.84 p electrons, of which the p orbital along the axis of Vzz holds 0.87 electrons, and the two across it 0.99 each on average. These counts move charge from anions to cations, so they compare only between sites with like neighbours, and to about 0.03 electron. In our tests an imbalance of under 0.2 electron followed the gradient poorly. In a few test crystals an s electron was worth about +3.6 mm/s of shift, and a p electron −0.4."]}, "run_times": {"this_property": ["r²SCAN single point with electric field gradients, 2 runs (6 atoms): 13 s (1,200 k-points) and 28 s (2,592 k-points) on 16 vCPUs (AMD EPYC).", "r²SCAN single point (6 atoms, 576 k-points): 35 s on 4 vCPUs (AMD EPYC).", "Together these used 13 vCPU-minutes."]}}